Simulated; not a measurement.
{"formula": "Ta3MnAl2C", "space_group": "Fd-3m", "property": "relaxed structure and formation energy", "method": {"name": "r²SCAN", "program": "dft", "known_error": "On magnetic metals in our tests, it missed measured formation enthalpies by 0.08 eV per atom and volumes by 2% on average. Its competing phases and elements may have used any of our builds. Put on one zero, their energies agreed within 0.13 meV per atom in nine of ten, but about one magnetic run in fifty ended in another state."}, "notes": ["A learned potential took the relaxation's first steps, and DFT finished it. No distortion of lower symmetry was looked for, except any that an order of spins or orbitals brings, so the crystal may be unstable against one.", "The values with spin–orbit coupling rest on a further run, with no atom moved and the spins started along c. All the others leave it out.", "The hull is built from a list of measured and predicted phases of these elements, in the same method. Most of those were relaxed by a learned potential and then loosely by DFT, which in a few left the potential's cell as it was.", "In our tests the cohesive energies of 22 transition metals missed by 0.4 eV per atom on average, and a compound carries its elements' errors in proportion.", "The states at the Fermi level are averaged over about 0.1 eV.", "Our list of phases has no other structure of this formula, so none was compared.", "r²SCAN can give a metal moments that are too large, or that the real one lacks, and can choose the wrong order."], "caution": "Some of these results are doubtful; see the notes after them.", "values": {"formation_energy_eV_per_atom": -0.554, "energy_above_hull_meV_per_atom": 0, "cohesive_energy_eV_per_atom": 6.54, "band_gap_eV": 0.0, "states_at_fermi_level_per_eV_per_atom": 0.28, "unenhanced_sommerfeld_coefficient_mJ_per_K2_per_mol_of_atoms": 0.65, "density_g_per_cm3": 11.13, "volume_Å3_per_atom": 14.14, "magnetic_order": "ferromagnetic", "kind_of_order_is_decided_in_this_method": false, "net_moment_μB_per_formula_unit": 2.24, "formation_energy_with_spin_orbit_eV_per_atom": -0.558, "band_gap_with_spin_orbit_eV": 0.0, "states_at_fermi_level_with_spin_orbit_per_eV_per_atom": 0.31, "dimensions_of_bonding": 3, "is_polar": false, "nearest_neighbours_Å": {"Ta–C": 2.2, "Mn–Al": 2.53}, "neighbours": {"Ta": "2 C at 2.20 Å (139° apart), 4 Al (2 at 2.75 and 2 at 2.97 Å), 2 Mn at 2.98 Å and 8 Ta (4 at 3.08 and 4 at 3.14 Å)", "Mn": "6 Al at 2.53 Å and 6 Ta at 2.98 Å [icosahedron]", "Al": "3 Mn at 2.53 Å, 6 Ta (3 at 2.75 and 3 at 2.97 Å) and 3 Al at 2.77 Å [icosahedron]", "C": "6 Ta at 2.20 Å [CTa₆ octahedron]"}, "lowest_mixture_of_other_formulas": [{"formula": "Ta2C", "space_group": "P-3m1", "share_of_atoms": 0.429, "formation_energy_eV_per_atom": -0.698, "structure_is_from": "the Materials Project"}, {"formula": "Ta2MnAl3", "space_group": "R-3m", "share_of_atoms": 0.429, "formation_energy_eV_per_atom": -0.365, "structure_is_from": "Alexandria"}, {"formula": "MnAl", "space_group": "P4/mmm", "share_of_atoms": 0.143, "formation_energy_eV_per_atom": -0.324, "structure_is_from": "the Materials Project"}], "energy_above_that_mixture_meV_per_atom": -52}, "structure": {"origin_choice": 2, "cell": {"a": 11.657}, "sites": [["Ta", "48f", 0.4346, 0.125, 0.125], ["Mn", "16c", 0, 0, 0], ["Al", "32e", 0.209, 0.209, 0.209], ["C", "16d", 0.5, 0.5, 0.5]], "relaxed_in": "r²SCAN", "before_relaxation": {"source": "a guess, made by putting other elements into another crystal's structure, and relaxing or resizing it with learned potentials", "space_group": "Fd-3m", "origin_choice": 2, "cell": {"a": 11.67}, "sites": [["Ta", "48f", 0.4358, 0.125, 0.125], ["Mn", "16c", 0, 0, 0], ["Al", "32e", 0.2086, 0.2086, 0.2086], ["C", "16d", 0.5, 0.5, 0.5]]}}, "notes_on_the_results": {"notes": ["The formation energy is relative to bcc Ta, antiferromagnetic δ-Mn (lower in r²SCAN than its usual form), fcc Al and graphite.", "The relaxed crystal is itself among the listed phases, one built by analogy with a form of Ta₃CoAl₂C.", "The magnetic order is undecided, since the lowest states are too close to rank with confidence."]}, "run_times": {"relaxation_and_ground_state": ["The learned potential PET-OMat, first guess at the structure, which DFT may not use (28 atoms): 9 s on 4 vCPUs (AMD EPYC).", "r²SCAN single point, 2 runs (28 atoms): 9 s (5×5×5 k-mesh, light settings) and 15 s (3×3×3 k-mesh, spin-polarised) on 4 vCPUs (AMD EPYC).", "r²SCAN single point, 10 runs (spin-polarised): from 9 s (28 atoms, 5×5×5 k-mesh, light settings) to 39 s (56 atoms, 64 k-points, light settings) on 16 vCPUs (AMD EPYC), summing to 3.9 min.", "r²SCAN relaxation, 3 runs (28 atoms, 5×5×5 k-mesh, spin-polarised, 5 steps): 17 to 34 s each on 16 vCPUs (AMD EPYC), summing to 82 s.", "r²SCAN single point with band energies (28 atoms, 6×6×6 k-mesh, bands at 29 k-points, spin-polarised): 20 s on 16 vCPUs (AMD EPYC).", "r²SCAN single point with density of states (28 atoms, 4×4×4 k-mesh, 8×8×8 k-mesh for the density of states, spin-polarised): 16 s on 16 vCPUs (AMD EPYC).", "r²SCAN+SOC single point with density of states (28 atoms, 4×4×4 k-mesh, 8×8×8 k-mesh for the density of states): 73 s on 16 vCPUs (AMD EPYC).", "Together these used 1.9 vCPU-hours."]}}